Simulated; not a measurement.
{"formula": "Nd3CuGeS7", "space_group": "P6_3", "property": "piezoelectric response", "method": {"name": "r²SCAN, from the Berry phases and stresses of strained cells, the Born charges and the vibrations at Γ, at 0 K", "program": "our DFT code", "known_error": "In our tests of r²SCAN on three crystals like wurtzite, d₃₃ was 2 to 20% from the measured one, and a soft crystal's coefficients, or those whose electrons' and atoms' parts largely cancel, can be much further off; none of those tests used our PAW files with 4f in the core."}, "notes": ["The coefficients are the independent ones of one domain, in Voigt's notation, with x along a and y in the plane of a and b. e is for a held strain, and d for a free crystal. Both change sign in the inverted crystal.", "The remaining notes are on the crystal's structure and ground state.", "Nd is calculated as trivalent, with its 4f electrons held in the core, so their moment and levels are left out. Its PAW file is pslibrary's, regenerated with an added f projector that was set by agreement with VASP.", "r²SCAN puts Cu's and Ag's filled d levels too high, so such a compound's gap is typically 0.6 to 1.1 eV too narrow, and can close."], "values": {"largest_longitudinal_e_C_per_m2": 1.01, "largest_longitudinal_d_pC_per_N": 19.7, "largest_shear_d_pC_per_N": 23.0, "size_of_hydrostatic_d_pC_per_N": 2.4, "largest_longitudinal_g_mV_m_per_N": 112, "largest_thickness_coupling_k2_percent": 6.7, "largest_shear_thickness_coupling_k2_percent": 8.6, "largest_clamped_film_e31f_C_per_m2": 0.95, "largest_harvesting_figure_GPa": 5.7, "e_C_per_m2": {"e14": -0.06, "e15": -0.22, "e31": -0.42, "e33": 1.01}, "d_pC_per_N": {"d14": -1.6, "d15": -5.9, "d31": -8.6, "d33": 19.7}, "elastic_constants_GPa": {"C11": 124, "C12": 40.7, "C13": 50.9, "C33": 95.8, "C44": 37.4}}, "structure": {"cell": {"a": 10.191, "c": 5.857}, "sites": [["Nd", "6c", 0.1276, 0.3567, 0], ["Cu", "2a", 0, 0, 0.4686], ["Ge", "2b", "1/3", "2/3", 0.5832], ["S", "2b", "1/3", "2/3", 0.2106], ["S", "6c", 0.0905, 0.2514, 0.4795], ["S", "6c", 0.1051, 0.5838, 0.7354]], "relaxed_in": "r²SCAN", "starting_structure": "a calculated one from the Materials Project"}, "ground_state": {"method": "r²SCAN", "program": "our DFT code", "energy_above_hull_meV_per_atom": 0, "magnetic_order_without_4f_moments": "none"}, "notes_on_the_results": {"notes": ["The longitudinal e is largest in size along c, at +1.01 C/m². Of that, +0.15 comes from the electrons with the atoms held, and +0.86 from the atoms' shifts, to which the vibration at 171 cm⁻¹ (60% S and 28% Nd, by kinetic energy) gives +0.50.", "A plate's most nearly longitudinal thickness vibration has a coupling k² of up to 6.7%, with the plate's normal along c. Along it, the static permittivity with the cell held is 16.7, and the stiffness against stretching is 96 GPa. A shear thickness vibration's k² is up to 8.6%, with the normal along any direction 33° from c. Its motion is along (x, y, z) = (0.78, −0.02, −0.62) if the normal lies between x and z, with an e of 0.63 C/m² in size and a stiffness at zero field of 29.8 GPa. The static permittivity along that normal is 15.9.", "In a film that its substrate holds in the plane, the transverse coefficient e₃₁,f, which is the charge on its faces for a stretch in the plane, is up to 0.95 C/m² in size, with the film's normal along c. With that normal, e₃₁,f is −0.95 C/m² for any stretch in the plane. Of the −0.95, −0.13 comes from the electrons with the atoms held, and −0.82 from the atoms' shifts, to which the vibration at 52 cm⁻¹ (79% Nd and 15% S, by kinetic energy) gives −0.41. The harvesting figure e₃₁,f²/ε is up to 5.7 GPa, with the normal along c, where the film's relative permittivity is 17.9.", "In size, the largest longitudinal d is 19.7 pC/N, along c. The largest voltage coefficient g of a plate with electrodes on its faces, which is d over the free crystal's permittivity, both along its normal, is 112 mV m/N, along c. The largest shear coefficient of any cut is 23.0 pC/N in size, with the field along any direction 34° from c, and the shear in a plane that contains the field. The hydrostatic coefficient, which is the polarisation that an equal pressure on all sides gives, is 2.4 pC/N in size. For a field along the polar axis, in whichever sense gives the larger result, the least of the three principal strain coefficients is −8.6 pC/N."]}, "run_times": {"this_property": ["Our DFT code, r²SCAN DFPT Γ-point phonons, permittivity and Born charges with their ground state (24 atoms, 45 k-points, 288-point k-mesh for the field's response in a reduced basis): 43 min on 16 vCPUs (Intel Xeon).", "Our DFT code, r²SCAN single point with Berry-phase polarisation, 3 runs (24 atoms, 45 k-points): 51 to 59 s each on 4 vCPUs (Intel Xeon), summing to 2.8 min.", "Our DFT code, r²SCAN single point with Berry-phase polarisation, 2 runs (24 atoms, 45 k-points): 43 to 47 s each on 16 vCPUs (Intel Xeon).", "Together these used 12 vCPU-hours."]}}